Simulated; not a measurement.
{"material": "amorphous Sn₇₇In₂₃ oxide", "family": "amorphous oxide semiconductors", "design": {"base": "Sn", "second": "In", "second_percent": 23, "third": null, "third_percent": 0, "fourth": null, "fourth_percent": 0}, "nominal_atomic_percent": {"In": 7.97, "O": 65.34, "Sn": 26.69}, "method": "One cell of this glass, which learned potentials quenched from the melt and DFT then relaxed. One cell's values scatter about the glass's. Springs kept the hot anions from pairing. So fast a quench leaves more disorder than a real glass has, and the composition may really crystallise or unmix. VASP then calculated the cells in r²SCAN+rVV10 at one k-point, without spin. A cell counts as relaxed if no force is over 0.15 eV/Å. A learned potential proposes how the ions follow a strain or a field, and directions in which it slides are pinned. That can leave one cell's modulus a fifth too high. The moduli are Voigt's averages, an upper bound. Neighbours are counted within 1.32 times the cation's usual distance to its three nearest anions, and their means are over the cations. The mean bond length averages each kind of bond's median. The formation energy is from the elements' crystals and molecules, whose runs had their own cutoff and k-meshes, with no correction. The electrons' responses are plain r²SCAN's. ε∞ is from our DFT code, by perturbation theory on a 3×3×3 mesh, with the cells as VASP had relaxed them. The ions' part of κ is VASP's, with Born charges from a finite field at one k-point. The spectrum is VASP's, of independent electrons on a 3×3×3 mesh, with the empty bands raised by HSE06's shift. Tauc's line is fitted where α is 30,000 to 200,000 per cm, and no gap is given where it ends well below the cells' lowest transitions. The index is at 633 nm, from our DFT code's ε∞, with that spectrum's dispersion.", "check_against_measurements": {"summary": "Against measurements on dense films and bulk glasses of oxides and oxynitrides, this method's mean error, and its root-mean-square error in a change, were: density 1% low and 5% (45 cases); Young's modulus 18% low and 21% (29 cases); index 1% high and 3% (34 cases); dielectric constant κ 3% low and 37% (76 cases); Tauc gap 13% low and 23% (31 cases, and 1 with no value). Over amorphous materials of all sorts, they were 1% high and 2% for 50 bond lengths, and 1% high and 13% for 53 coordination numbers. No formation energy or thermal conductivity was compared. Those cases had ε∞ from VASP's finite field at one k-point, so the index and κ with our DFT code's ε∞ haven't been compared with measurements.", "properties": {"density": {"bar": "met", "least_change_taken_as_resolved": "12%"}, "Young's modulus": {"bar": "missed, with an error in a change of 21% (23% among films), against a bar of 11% and 64% for predicting no change", "least_change_taken_as_resolved": "26%"}, "refractive index": {"bar": "missed, with an error in a change of 4.1% among films, against a bar of 3.5% and 19% for predicting no change", "least_change_taken_as_resolved": "7%"}, "dielectric constant κ": {"bar": "missed, with an error in a change of 37% (45% among films), against a bar of 15% and 90% for predicting no change", "least_change_taken_as_resolved": "57%"}, "mean bond length": {"bar": "missed, with an error in a change of 2.7% among films, against a bar of 2% and 22% for predicting no change", "least_change_taken_as_resolved": "4%"}, "mean coordination number": {"bar": "missed, with an error in a change of 13% (15% among films), against a bar of 10% and 69% for predicting no change", "least_change_taken_as_resolved": "17%"}}}, "atoms_in_the_cell": {"In": 8, "O": 66, "Sn": 27}, "density_g_per_cm3": 6.437, "youngs_modulus_gpa": 91.849, "mean_coordination": 5.8, "mean_bond_length_angstrom": 2.081, "formation_energy_ev_per_atom": -1.717, "static_dielectric_constant": 15.253, "refractive_index": 2.139, "tauc_gap_ev": 2.105, "bulk_modulus_gpa": 89.31, "shear_modulus_gpa": 34.566, "electronic_dielectric_constant": 4.294, "hse06_gap_between_levels_at_gamma_ev": 1.886, "failures": [], "structure_from_the_learned_potential": {"cubic_cell_side_angstrom": 11.03, "positions_angstrom": {"In": [[7.958, 0.602, 1.222], [9.046, 7.342, 3.56], [1.883, 7.334, 6.244], [0.203, 1.186, 6.396], [5.47, 0.62, 10.018], [2.629, 7.703, 0.959], [5.714, 9.31, 7.212], [7.592, 2.689, 3.443]], "O": [[6.571, 10.18, 8.931], [1.474, 2.045, 10.867], [4.7, 2.817, 10.371], [2.184, 1.777, 6.979], [4.401, 1.801, 4.106], [2.813, 4.017, 4.476], [7.299, 0.404, 3.252], [9.109, 6.902, 1.43], [6.683, 10.781, 5.998], [2.658, 3.887, 8.547], [9.908, 2.43, 10.238], [9.271, 1.598, 6.921], [0.519, 3.115, 5.525], [3.057, 5.282, 0.177], [6.338, 2.274, 1.843], [10.483, 5.682, 3.472], [4.274, 3.971, 2.172], [3.839, 9.198, 8.158], [0.226, 4.447, 0.25], [2.325, 6.238, 2.649], [5.75, 7.289, 7.821], [9.11, 2.202, 2.0], [9.544, 4.466, 7.218], [2.038, 7.647, 9.617], [0.455, 0.583, 1.795], [1.951, 8.909, 4.697], [8.897, 10.038, 0.315], [5.687, 5.472, 4.369], [4.382, 4.041, 6.625], [8.272, 8.151, 7.658], [4.976, 10.23, 3.578], [0.652, 7.174, 0.984], [5.11, 5.35, 9.526], [6.05, 6.255, 1.137], [6.624, 2.483, 5.391], [3.966, 10.697, 6.138], [1.01, 3.362, 2.419], [1.199, 10.562, 7.933], [9.379, 6.554, 5.61], [4.343, 8.133, 10.871], [3.373, 6.396, 7.398], [9.95, 8.063, 9.919], [0.725, 9.825, 10.829], [5.777, 10.536, 0.931], [6.965, 5.134, 6.713], [8.793, 3.727, 4.711], [1.095, 5.45, 6.246], [7.354, 1.353, 10.421], [0.192, 8.06, 7.195], [10.413, 8.992, 2.801], [7.237, 4.224, 0.324], [3.298, 1.295, 1.773], [5.603, 8.346, 5.257], [10.713, 10.475, 5.303], [4.788, 1.48, 7.92], [1.626, 0.861, 4.305], [8.484, 5.422, 9.409], [9.751, 10.153, 8.283], [7.164, 8.03, 10.605], [7.229, 8.491, 2.682], [6.954, 3.083, 8.329], [2.302, 9.665, 2.019], [8.543, 8.879, 4.93], [3.529, 6.819, 4.969], [4.343, 7.762, 2.471], [3.388, 0.178, 10.01]], "Sn": [[3.06, 0.11, 7.919], [9.693, 9.22, 6.499], [4.009, 7.318, 9.043], [8.096, 3.132, 6.584], [5.217, 1.186, 5.858], [1.959, 3.907, 10.352], [10.819, 2.381, 1.012], [5.201, 6.085, 6.226], [0.687, 5.409, 1.968], [2.511, 2.362, 3.385], [2.07, 0.143, 0.563], [2.263, 3.785, 6.481], [5.141, 0.832, 2.444], [8.449, 6.171, 7.487], [8.14, 3.137, 9.937], [6.89, 9.727, 4.263], [10.294, 8.613, 0.825], [0.82, 10.25, 3.518], [3.957, 5.44, 3.455], [5.075, 4.542, 0.442], [3.857, 8.708, 4.179], [8.306, 9.339, 9.464], [10.427, 4.788, 5.329], [0.594, 8.956, 9.004], [7.815, 6.185, 0.091], [5.853, 8.363, 1.186], [4.865, 3.572, 8.501]]}}, "structure_relaxed_by_dft": {"cubic_cell_side_angstrom": 11.014, "positions_angstrom": {"In": [[7.963, 0.595, 1.226], [9.045, 7.336, 3.548], [1.88, 7.334, 6.262], [0.2, 1.212, 6.379], [5.446, 0.603, 10.004], [2.627, 7.741, 1.024], [5.787, 9.253, 7.217], [7.565, 2.694, 3.443]], "O": [[6.569, 10.165, 8.932], [1.456, 2.044, 10.838], [4.694, 2.773, 10.361], [2.191, 1.769, 6.967], [4.402, 1.788, 4.093], [2.83, 4.047, 4.484], [7.33, 0.417, 3.249], [9.098, 6.87, 1.42], [6.685, 10.767, 5.995], [2.635, 3.874, 8.528], [9.887, 2.389, 10.223], [9.255, 1.606, 6.924], [0.525, 3.117, 5.504], [3.017, 5.232, 0.206], [6.305, 2.292, 1.842], [10.483, 5.679, 3.457], [4.223, 3.956, 2.208], [3.876, 9.174, 8.116], [0.173, 4.445, 0.235], [2.314, 6.252, 2.659], [5.754, 7.239, 7.836], [9.08, 2.237, 1.99], [9.549, 4.467, 7.216], [2.025, 7.619, 9.549], [0.413, 0.569, 1.773], [1.937, 8.92, 4.7], [8.894, 10.013, 0.327], [5.693, 5.462, 4.369], [4.391, 4.015, 6.62], [8.232, 8.166, 7.638], [5.005, 10.224, 3.558], [0.668, 7.154, 0.942], [5.091, 5.318, 9.548], [6.014, 6.226, 1.16], [6.614, 2.475, 5.384], [3.934, 10.653, 6.055], [1.022, 3.371, 2.395], [1.202, 10.512, 7.894], [9.345, 6.541, 5.589], [4.318, 8.108, 10.874], [3.37, 6.354, 7.398], [9.926, 8.036, 9.892], [0.73, 9.788, 10.81], [5.758, 10.508, 0.926], [6.971, 5.121, 6.71], [8.789, 3.722, 4.7], [1.094, 5.453, 6.241], [7.332, 1.333, 10.417], [0.151, 8.042, 7.169], [10.433, 8.957, 2.799], [7.225, 4.198, 0.331], [3.288, 1.303, 1.737], [5.642, 8.335, 5.259], [10.692, 10.501, 5.28], [4.781, 1.443, 7.892], [1.636, 0.905, 4.257], [8.457, 5.424, 9.394], [9.737, 10.168, 8.29], [7.144, 8.013, 10.602], [7.238, 8.478, 2.678], [6.931, 3.066, 8.319], [2.304, 9.687, 2.017], [8.56, 8.885, 4.917], [3.536, 6.845, 4.991], [4.34, 7.783, 2.529], [3.361, 0.157, 9.972]], "Sn": [[3.061, 0.077, 7.869], [9.677, 9.257, 6.496], [4.001, 7.299, 9.037], [8.082, 3.141, 6.574], [5.208, 1.169, 5.843], [1.902, 3.912, 10.318], [10.793, 2.38, 1.018], [5.199, 6.054, 6.23], [0.695, 5.407, 1.946], [2.552, 2.411, 3.352], [2.049, 0.152, 0.541], [2.265, 3.787, 6.466], [5.12, 0.831, 2.416], [8.45, 6.175, 7.477], [8.124, 3.108, 9.92], [6.911, 9.726, 4.251], [10.283, 8.583, 0.822], [0.825, 10.264, 3.511], [3.964, 5.486, 3.454], [5.048, 4.487, 0.471], [3.87, 8.76, 4.259], [8.299, 9.332, 9.468], [10.418, 4.789, 5.314], [0.587, 8.927, 8.984], [7.779, 6.16, 0.098], [5.837, 8.345, 1.203], [4.857, 3.554, 8.503]]}}, "run_times": ["melt and quench on the learned potential PET-MAD-S 1.6 (101 atoms): 3,226 s on 16 vCPUs (AMD EPYC).", "r²SCAN response to a field in our DFT code, 4 runs (101 atoms): 29 to 35 s each on one H100."]}